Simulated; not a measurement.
{"step": "Si3H8* + F* → SiH3SiH2SiH2* + HF*", "face": "C49-TiSi₂(021)", "about": "Part of a network of reactions for the thermal atomic layer deposition of TiSi2 on itself. The slab was cut from the crystal at rev-vdW-DF2's lattice (a = 3.537, b = 13.585, c = 3.572 Å), and is 8.6 Å thick, with its lowest 56% of atoms held and Si outermost. In rev-vdW-DF2 it had the lowest surface energy, by only 0.1%, of 34 endings of 9 low-index faces that aren't polar, each in its smallest cell, at chemical potentials midway between those of the film's equilibria with its two neighbouring solids. In rev-vdW-DF2's tests of this slab with Cl, CO and an adatom, a finer k-mesh than the energies' moved an energy of adsorption by up to 0.010 eV (0.7%), a wider cell (where the site was the same) by 0.01 eV (0.8%), and more held layers by 0.04 eV (3.3%), where the percentages are of those energies' mean size. By rev-vdW-DF2's static energies this ending would take up more Si even at the film's Si-poor limit, so a lone fragment here binds to a face that would probably be partly covered. The solid TiSi2 of a cycle's reactions is the usual form, against which this one's static energy is -0.015 eV an atom in rev-vdW-DF2. The film is taken to be this form of the crystal, though it may grow in another, or be amorphous.", "method": "Plane-wave PAW DFT in our DFT code. rev-vdW-DF2 made the structures and vibrations, from starts that learned potentials proposed, and r²SCAN+rVV10, optB88-vdW and RPBE are single points on those structures. optB88-vdW is close kin to rev-vdW-DF2, so their agreement shows little, and RPBE has no dispersion, so it binds large fragments too weakly. A star marks what is adsorbed. Each fragment is alone in its cell on a clean face, where a film that grows is crowded and rough. Energies are electronic, with no zero-point energy unless they say so. The slab is Ti30Si60, with its lowest 50 atoms held, in a cell of 1.36 nm² by 27.5 Å, with a dipole correction. Its k-mesh is 2×2 shifted for structures and 3×3 for energies, which are extrapolated from a Gaussian smearing of 0.2 eV. Each energy had a search for lower electronic states. rev-vdW-DF2's also tested for a magnet, and the other methods have spin only where it found one. Wavenumbers are with the slab held still, so by the reduced mass the stretch of a bond to one of its atoms is too low, by up to about half where that atom is much the lighter. Reactants and products are each at their lowest found, and apart, from runs that aren't among those timed here. For a metal complex that any cycle doses, a whole silane, H2, O2, O3 and N2O, that is only among the forms in which it lands from the gas. Atoms count as bonded within 1.22 times the sum of their covalent radii plus 0.1 Å, and hollows of different stacking aren't told apart.", "search": "The learned potential PET-MAD began 18 scans and 40 guesses with the bonds half made, and refined the lowest, which it also tried at 24 other places. Another learned potential climbed from 32 copies of the lowest tops. DFT tried 2 of the lowest paths, and a lower one may exist. Moves between sites and conformers are taken to be faster than the step. One calculator jumped between all these structures, which is the likely cause of any warning on its trajectory's energy.", "known_errors": ["Against 15 barriers of small molecules on Ru, Rh, Ir and NiAl, derived from measurements (three are those of functionals that match molecular beams, one of them RPBE), the mean absolute error was 0.41 eV (46% of the mean size) in rev-vdW-DF2, 0.50 (55%) in r²SCAN+rVV10, 0.35 (39%) in optB88-vdW and 0.16 (18%) in RPBE. On average rev-vdW-DF2 put the 7 from the gas 0.56 eV (77%) too low, the 5 splittings on the surface 0.29 eV (31%) too low and the 3 recombinations 0.28 eV (22%) too high. In rev-vdW-DF2, 29 differences between them of over 0.2 eV (0.87 on average) were 58% off, and 86% had the right sign. So rev-vdW-DF2 missed our pass mark (0.2 eV and 25%, with differences under 50% off and 85% right in sign). RPBE met it. Trends between faces are barely tested. No measured case had a halogen, a precursor or a large ligand, or was on Mo or a silicide.", "A random 162 steps were searched again on PET-MAD alone, about three times as hard and from another seed. In rev-vdW-DF2 its top was over 0.1 eV lower (about 14% of a typical barrier) in 24, and that much higher in 11. Only 10 of the lower ones were converged saddles that lead to the products, and those were at most 0.5 eV lower.", "As a test of the program alone, VASP made r²SCAN+rVV10 single points on the same structures for 1099 steps of smaller fragments without spin. Its barriers differed from our DFT code's by a mean 0.004 eV (0.6% of their mean size), and by at most 0.03."], "outcome": "The top is a saddle that was converged on DFT's forces, with a negative curvature along its mode. DFT relaxations from its two sides gave the structures before and after it. Those could stop at 0.05 eV/Å, so either may be a shelf and no true minimum.", "in_rev-vdW-DF2": {"apart": {"Si3H8*": "Si to 1 Si and 1 Ti (×2); H to 1 Ti; H to 1 Si and 1 Ti", "F*": "F to 1 Si and 1 Ti", "HF*": "no bond to the slab", "SiH3SiH2SiH2*": "Si to 1 Si and 1 Ti; H to 1 Ti (×2); Si to 1 Ti"}, "along_the_path": {"before": {"eV_against_the_top_on_the_structures_mesh": -1.17, "parting_Si1–H3_Å": 1.54, "forming_H3–F12_Å": 2.52, "bonded": "H to 1 Ti (×2); Si to 1 Ti; F to 1 Ti"}, "top": {"eV_against_the_top_on_the_structures_mesh": 0.0, "parting_Si1–H3_Å": 1.91, "forming_H3–F12_Å": 1.13, "bonded": "Si to 1 Ti (×2); H to 1 Ti; F to 1 Ti"}, "after": {"eV_against_the_top_on_the_structures_mesh": -1.54, "parting_Si1–H3_Å": 3.77, "forming_H3–F12_Å": 0.96, "bonded": "Si to 1 Si and 1 Ti; H to 1 Ti (×2); Si to 1 Ti"}}, "at_the_top": {"bonds_to_the_slab_Å": {"Si1–Ti(s)": [2.81], "Si8–Ti(s)": [3.14], "H9–Ti(s)": [1.89], "F12–Ti(s)": [2.06]}, "own_bonds_Å": {"Si1–H2": 1.51, "Si1–H4": 1.52, "Si1–Si5": 2.37, "Si5–H6": 1.5, "Si5–H7": 1.5, "Si5–Si8": 2.34, "Si8–H9": 1.55, "Si8–H10": 1.51, "Si8–H11": 1.49}, "bader_charge_e": -0.74, "bader_charges_e": {"Si1": 1.08, "Si5": 1.34, "Si8": 1.71, "F12": -0.72}, "work_function_eV": {"clean": 4.95, "with_it": 4.99}, "d_band_centre_of_the_bonded_atoms_when_clean_eV": 1.01, "largest_move_of_a_slab_atom_Å": 1.18, "wavenumbers_cm-1": "679i 45 70 77 104 119 141 155 173 285 340 363 382 404 423 452 455 508 570 601 635 667 709 785 868 877 890 967 1019 1905 2019 2028 2056 2104 2133 2137", "structure_Å": "Si1 0.00 0.00 1.84; H2 0.67 1.10 2.64; H3 1.44 -0.76 0.86; H4 0.36 -1.26 2.61; Si5 -2.21 0.10 2.67; H6 -2.11 0.10 4.17; H7 -3.06 -1.07 2.26; Si8 -3.14 2.16 2.07; H9 -2.26 2.73 0.93; H10 -2.64 3.18 3.06; H11 -4.61 2.38 1.94; F12 2.38 -1.40 0.90; Ti(s) 0.21 0.28 -0.95; Ti(s) -2.41 2.62 -0.95; Ti(s) 2.95 -2.09 -0.96"}}, "notes_on_the_results": {"doubts": ["The top moves an atom of the slab by 1.18 Å, so it doesn't simply lie on the face as that was cut."]}, "run_times": ["a search for a fragment's poses with the learned potential PET-MAD (101 atoms): 1,217 s on 16 vCPUs (Intel Xeon).", "a search for a step's saddles with the learned potential PET-MAD (102 atoms): 5,252 s on 16 vCPUs (Intel Xeon).", "rev-vdW-DF2 search for a saddle and its ends in our DFT code, with the learned potential PET-MAD choosing the steps, 2 runs (102 atoms): 1,498 to 3,411 s each on 16 vCPUs (Intel Xeon).", "rev-vdW-DF2 relaxation of a slab in our DFT code (90 atoms): 52 s on 16 vCPUs (Intel Xeon).", "rev-vdW-DF2 single point on a slab in our DFT code, with a search for lower electronic states, 3 runs (90 to 102 atoms): 22 to 1,029 s each on 16 vCPUs (AMD EPYC, Intel Xeon).", "r²SCAN+rVV10 single point on a slab in our DFT code, with a search for lower electronic states, 2 runs (90 to 102 atoms): 124 to 325 s each on 16 vCPUs (AMD EPYC, Intel Xeon).", "optB88-vdW single point on a slab in our DFT code, with a search for lower electronic states, 2 runs (90 to 102 atoms): 68 to 69 s each on 16 vCPUs (Intel Xeon).", "RPBE single point on a slab in our DFT code, with a search for lower electronic states, 2 runs (90 to 102 atoms): 38 to 79 s each on 16 vCPUs (AMD EPYC, Intel Xeon).", "searches for saddles and their ends with a learned potential, and not DFT (102 atoms): 37 s on one shared H100.", "rev-vdW-DF2 force constants of an adsorbate by finite differences in our DFT code, 2 runs (102 atoms): 962 to 1,850 s each on 16 vCPUs (Intel Xeon)."]}